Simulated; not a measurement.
{"material": "amorphous As₂₇Ge₁₉Te₄₀Se₁₄", "nominal_atomic_percent": {"As": 27.0, "Ge": 19.0, "Se": 14.0, "Te": 40.0}, "how_its_cells_were_made": "A learned potential (a NEP) cooled 6 melts of about 100 atoms (starting temperature 1200 K) at 0.7 K/ps, under 0.3 GPa, and another, PET-MAD, annealed them. VASP, in r²SCAN+rVV10 without spin, then relaxed each glass's atoms and volume at 0 K. The melts were cooled under a load, which was chosen to bring six trial glasses near their measured densities. So fast a quench leaves more disorder than a real glass has, and the composition may really crystallise or unmix.", "cells": 6, "density": {"method": "The volume that VASP's r²SCAN+rVV10 gave after the learned potential's quench.", "known_error": "It was about 4% under the measured density in 32 chalcogenide glasses and films.", "g_per_cm3": 5.02}, "thermal_conductivity": {"method": "Calculated by the harmonic theory of Allen and Feldman, in r²SCAN+rVV10 without spin, by our plane-wave PAW DFT code. That relaxed each cell's atoms again at its volume, to 0.003 eV/Å, and found its force constants by perturbation theory, at 300 eV and Γ. They were interpolated to 4×4×4 wavevectors, with the long-ranged forces of the Born charges. Those forces are left out in cells 4 and 5, where the filled and empty levels at that k-point, which may be a defect's, lie within 0.5 eV, and the levels there are smeared by 0.05 eV. A mode's diffusivity sums its couplings to the others by the heat flux, and we gave that sum's delta function a Gaussian's standard deviation of 0.34 to 0.35 meV, which is four spacings of the lower half of the modes. The modes have Bose–Einstein statistics, and the structure is frozen at every temperature. Anharmonicity, the long free paths of sound waves, any electrons' heat and a film's interfaces are left out.", "known_error": "It usually reads low, and it failed its check on changes. For about 35 chalcogenide glasses and films at room temperature, it gave a median of about 0.75 of the measured value, and 0.6 to 1.15 for eight in ten. Most bulk selenides read about 0.7, as did Ge₂Sb₂Te₅, the best-measured film, while one laboratory's films and two Te-rich glasses mostly read high. It followed the changes among bulk Ge–Ga–Se glasses, but among like tellurides it did worse than assuming none. Other temperatures are unchecked, and many such glasses soften or crystallise below 600 K.", "numerical_tests": "In tests on about ten chalcogenide cells, another k-point moved the value at 300 K by up to 4%, and the recommended 500 eV by about 1% at most. Leaving out the Born charges' forces lowered it by 2 to 6%. VASP's force constants, with our own sum, gave 7% more in one cell. Twice the atoms moved GeSe₂'s by −1 ± 3%.", "cautions": ["Some of these results are doubtful; see the notes after them."], "at_300_k_w_per_m_k": 0.132, "its_standard_error_over_the_cells": 0.005, "by_cell_at_300_k_w_per_m_k": {"1": 0.15, "2": 0.126, "3": 0.122, "4": 0.125, "5": 0.141, "6": 0.129}, "thermal_diffusivity_at_300_k_mm2_per_s": 0.106, "by_temperature_w_per_m_k": {"100 K": 0.123, "150 K": 0.128, "200 K": 0.13, "250 K": 0.131, "300 K": 0.132, "400 K": 0.133, "500 K": 0.133, "600 K": 0.133}, "notes_on_the_results": {"cautions": ["In cell 5, some interpolated modes away from Γ are imaginary, and are left out.", "In cell 5, halving or doubling the Gaussian changes the value at 100 K by 10%."]}}, "minimum_thermal_conductivity": {"method": "Cahill and Pohl's formula, for comparison, with the speeds of sound from Voigt's averages of VASP's r²SCAN+rVV10 elastic constants. For those a learned potential proposed how the ions follow a strain.", "known_error": "It reads high. For about 35 chalcogenides, the value at 300 K was a median 1.3 times the measured one, and 1.1 to 2.1 for eight in ten. Such cells' Young's moduli average about 14% under the measured ones, so the speeds are probably a little low.", "longitudinal_and_transverse_speeds_km_per_s": [2.32, 1.26], "at_300_k_w_per_m_k": 0.27, "at_high_temperature_w_per_m_k": 0.27}, "thermodynamics": {"method": "Our harmonic sums over the same r²SCAN+rVV10 modes of our DFT code, at constant volume.", "known_error": "They weren't checked against measurements. They leave out anharmonicity, expansion, the glass transition and the configurational entropy.", "heat_capacity_j_per_g_k": {"100 K": 0.192, "150 K": 0.223, "200 K": 0.237, "250 K": 0.244, "300 K": 0.249, "400 K": 0.253, "500 K": 0.255, "600 K": 0.257}, "vibrational_entropy_at_300_k_j_per_k_and_mole_of_atoms": 43.8, "zero_point_energy_mev_per_atom": 23.6}, "vibrations": {"method": "Our sums over the same harmonic r²SCAN+rVV10 modes and Allen–Feldman diffusivities of our DFT code, with the cells pooled. A participation ratio is 1 where all atoms share a mode's energy equally.", "known_error": "They weren't checked against measurements. In four cells of various glasses, VASP's wavenumbers agreed within about 5 cm⁻¹ (root mean square). So small a cell describes the lowest band poorly, and overstates a localised mode's participation ratio.", "columns": ["per cent of the modes", "their mean diffusivity in mm²/s", "per cent of the conductivity at 300 K", "their mean participation ratio at Γ", "per cent of the infrared intensity at Γ, by the Born charges of cells 1, 2, 3 and 6"], "by_wavenumber_per_cm": {"0 to 20": [2.6, 0.494, 12.8, 0.33, 0.6], "20 to 40": [9.9, 0.272, 26.6, 0.41, 2.5], "40 to 60": [12.9, 0.188, 23.8, 0.42, 4.5], "60 to 80": [13.1, 0.138, 17.7, 0.43, 6.5], "80 to 100": [10.1, 0.088, 8.6, 0.39, 6.0], "100 to 120": [6.0, 0.051, 2.9, 0.25, 5.9], "120 to 140": [4.3, 0.025, 1.0, 0.14, 7.3], "140 to 160": [4.2, 0.015, 0.6, 0.1, 5.1], "160 to 180": [4.6, 0.018, 0.7, 0.1, 8.3], "180 to 200": [6.9, 0.019, 1.2, 0.1, 9.5], "200 to 220": [8.1, 0.021, 1.5, 0.12, 11.4], "220 to 240": [7.8, 0.024, 1.7, 0.13, 14.4], "240 to 260": [5.1, 0.014, 0.6, 0.09, 9.4], "260 to 280": [3.1, 0.006, 0.2, 0.05, 5.8], "280 to 300": [1.2, 0.002, 0.0, 0.04, 2.1], "300 to 320": [0.1, 0.001, 0.0, 0.03, 0.5]}}, "dielectric_response": {"method": "Perturbation theory in r²SCAN+rVV10 by our DFT code, on one shifted k-point, with the ions' part from the harmonic modes at Γ. One soft mode can dominate that part in a cell, so these are medians over cells 1, 2, 3 and 6.", "known_error": "These weren't checked against measurements, and defect levels in a quenched cell's gap can inflate them. In 99 chalcogenide cells the electronic constant was a median 6% above that of a method in VASP, and the static one 9%. In cells 1, 2, 3 and 6, the program warned that the k-points may be too few for this response.", "electronic_dielectric_constant": 13.1, "static_dielectric_constant": 18.9, "mean_born_charges_e": {"As": 0.52, "Ge": 2.12, "Se": -1.61, "Te": -0.83}}, "run_times": ["r²SCAN+rVV10 relaxation, perturbation theory with a field and Allen–Feldman sums in our DFT code, 4 runs (98 to 102 atoms): 1,040 to 3,187 s each on 16 vCPUs (AMD EPYC).", "r²SCAN+rVV10 relaxation, perturbation theory and Allen–Feldman sums in our DFT code, 2 runs (98 to 102 atoms): 895 to 2,769 s each on 16 vCPUs (AMD EPYC)."]}